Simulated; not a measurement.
{"formula": "Ba2Al3O6F", "space_group": "P-1", "property": "spin–orbit splittings at the band edges", "method": {"name": "r²SCAN with spin–orbit coupling", "program": "dft", "known_error": "In our tests on 11 semiconductors with no atom heavier than tellurium, r²SCAN's split-off energies were typically 5% under the measured ones (in Carrier and Wei, arXiv:cond-mat/0403409), while its gaps are usually too narrow, and its spin splittings have had only one test against measurement (Sakano et al., arXiv:1205.3005)."}, "notes": ["The bands, and so the gap, were made self-consistent with spin–orbit coupling, with no atom moved.", "The crystal has an inversion, which with time reversal keeps every level twofold, so no band's spins are split.", "Coordinates of k are in the reciprocal axes of the conventional cell.", "The remaining notes are on the crystal's structure and ground state.", "The gap in r²SCAN is typically 20 to 30% too narrow, by our tests."], "values": {"r²SCAN_gap_without_the_coupling_eV": 5.01, "r²SCAN_gap_with_the_coupling_eV": 5.01, "valence_top_at": "near k = (0.33, 0.17, 0.25)", "conduction_bottom_at": "Γ", "valence_spin_splitting_meV": 0, "valence_spin_splitting_coefficient_α_eV_Å": 0, "conduction_spin_splitting_meV": 0, "conduction_spin_splitting_coefficient_α_eV_Å": 0}, "structure": {"cell": {"a": 7.512, "b": 10.818, "c": 10.923, "alpha": 114.02, "beta": 103.08, "gamma": 103.92}, "sites": [["Ba", "2i", 0.1742, 0.4138, 0.368], ["Ba", "2i", 0.1847, 0.347, 0.9568], ["Ba", "2i", 0.232, 0.9895, 0.9988], ["Ba", "2i", 0.246, 0.0494, 0.4159], ["Al", "2i", 0.0403, 0.7541, 0.4609], ["Al", "2i", 0.2814, 0.7064, 0.2434], ["Al", "2i", 0.3366, 0.7213, 0.692], ["Al", "2i", 0.3511, 0.687, 0.9659], ["Al", "2i", 0.3884, 0.0319, 0.7272], ["Al", "2i", 0.4209, 0.4597, 0.7095], ["O", "2i", 0.0877, 0.7318, 0.3046], ["O", "2i", 0.1312, 0.6568, 0.5365], ["O", "2i", 0.1471, 0.9411, 0.5954], ["O", "2i", 0.1967, 0.6527, 0.0574], ["O", "2i", 0.215, 0.3042, 0.5733], ["O", "2i", 0.2511, 0.7314, 0.8334], ["O", "2i", 0.3588, 0.5746, 0.2678], ["O", "2i", 0.4044, 0.532, 0.8802], ["O", "2i", 0.4258, 0.1614, 0.9047], ["O", "2i", 0.448, 0.5915, 0.6506], ["O", "2i", 0.4695, 0.8795, 0.3407], ["O", "2i", 0.4838, 0.9004, 0.7413], ["F", "2i", 0.0303, 0.9502, 0.1569], ["F", "2i", 0.1307, 0.2148, 0.1221]], "relaxed_in": "r²SCAN", "starting_structure": "a guess, made by putting other elements into another crystal's structure, and relaxing or resizing it with learned potentials"}, "ground_state": {"method": "r²SCAN", "program": "dft", "energy_above_hull_meV_per_atom": 2, "magnetic_order": "none"}, "notes_on_the_results": {"notes": ["Without the coupling, neither edge is a threefold level that lies clear of the other bands, so no split-off energy is given."]}, "run_times": {"this_property": ["r²SCAN+SOC single point with band energies (48 atoms, 18 k-points, with a search for the band edges over many further k-points): 70 s on 16 vCPUs (AMD EPYC)."]}}